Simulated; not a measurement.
{"formula": "Y3Fe8Co", "space_group": "R-3m", "property": "electric field gradients and quadrupole couplings", "method": {"name": "r²SCAN", "program": "dft", "known_error": "In our tests on 74 crystals, none a known magnet or with a U, 83 quadrupole couplings lay typically 10% from the measured ones, but small ones can be far off, and in four salts with nearly degenerate d orbitals Fe's Mössbauer splittings were mostly 1.6 to 3 times too large."}, "notes": ["The gradients are for atoms at rest. Vzz is the tensor's principal value of largest size. A coupling is the size of eQVzz/h, for the isotope's tabulated quadrupole moment Q (Stone, IAEA, INDC(NDS)-0833, 2021). A site's number counts its element's sites in the structure's order.", "The gradients are those of the magnetic state, whose order, uneven filling of the orbitals or slight distortion can give a site a gradient or an asymmetry that the structure's symmetry forbids. Where it makes a site's atoms differ, the largest is given. An NQR line leaves out the hyperfine field of that order, which would split it.", "The remaining notes are on the crystal's structure and ground state.", "r²SCAN puts the magnetic metals Cr, Fe and Co too low in energy beside many of their compounds, so one that has been made can seem unstable, most of all where that element is among its competing phases.", "r²SCAN can give a metal moments that are too large, or that the real one lacks, and can choose the wrong order."], "caution": "Some of these results are doubtful; see the notes after them.", "structure": {"cell": {"a": 5.179, "c": 24.217}, "sites": [["Y", "3a", 0, 0, 0], ["Y", "6c", 0, 0, 0.1422], ["Fe", "6c", 0, 0, 0.3327], ["Fe", "18h", 0.1657, 0.8343, 0.4144], ["Co", "3b", 0, 0, 0.5]], "relaxed_in": "r²SCAN", "starting_structure": "a calculated one from the Open Quantum Materials Database"}, "values": {"sites": {"Y1": {"Vzz_1e21_V_per_m2": 6.43, "asymmetry": 0.0}, "Y2": {"Vzz_1e21_V_per_m2": -0.42, "asymmetry": 0.0}, "Fe1": {"Vzz_1e21_V_per_m2": -7.17, "asymmetry": 0.0}, "Fe2": {"Vzz_1e21_V_per_m2": -5.29, "asymmetry": 0.26}, "Co": {"Vzz_1e21_V_per_m2": -3.41, "asymmetry": 0.0, "Vzz_axis": "along c", "isotope": "59Co", "quadrupole_coupling_size_MHz": 34.6, "highest_NQR_line_MHz": 7.41}}}, "ground_state": {"method": "r²SCAN", "program": "dft", "energy_above_hull_meV_per_atom": 21, "magnetic_order": "ferromagnetic"}, "notes_on_the_results": {"notes": ["By Löwdin's projections, Co's d orbitals hold 7.81 electrons, and dxy + dx²−y² − (dxz + dyz)/2 − dz² is +0.06, with z along the axis of Vzz. These counts move charge from anions to cations, so they compare only between sites with like neighbours, and to about 0.03 electron. A positive imbalance makes Vzz more positive, but uneven p orbitals, which aren't counted, often outweigh it.", "At Y1, Y2, Fe1 and Fe2, a coarser mesh of k-points may change the gradient by up to a quarter, or by 0.04 × 10²¹ V/m² where it is small."]}, "run_times": {"this_property": ["r²SCAN single point with electric field gradients, 2 runs (12 atoms, spin-polarised): 25 s (500 k-points) and 53 s (1,323 k-points) on 16 vCPUs (AMD EPYC).", "r²SCAN single point (12 atoms, 500 k-points, spin-polarised): 33 s on 16 vCPUs (AMD EPYC).", "Together these used 30 vCPU-minutes."]}}